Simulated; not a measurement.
{"formula": "Sc3Sb2Te", "space_group": "P6_3/mmc", "property": "Mössbauer parameters", "of": {"nucleus": "121Sb"}, "method": {"name": "r²SCAN+rVV10", "program": "our DFT code", "known_error": "In our tests its isomer shifts missed 16 measured ones by 0.5 mm/s on average, and its quadrupole couplings missed 83 measured ones of various elements, three of them Sb's, by 10% in the median."}, "notes": ["The parameters are for atoms at rest. Velocities are for the γ ray of 37.13 keV. The coupling is eQVzz, for the ground level's tabulated quadrupole moment Q of −543 mb (Stone, IAEA, INDC(NDS)-0833, 2021).", "The isomer shift is against InSb, from the density at the nucleus by a straight line that is fitted to the measured shifts of 16 sites. In our tests that line put InSb itself at +0.47 mm/s, and not at zero. How well it ranks similar crystals hasn't been tested.", "Spin–orbit coupling is left out, which can move the gradients at and beside Sb and Te. In our tests it moved some heavy elements' by next to nothing, and Bi's in Bi₂Se₃ by over half."], "values": {"sites": {"Sb": {"isomer_shift_mm_per_s": 1.47, "quadrupole_coupling_mm_per_s": -1.12, "Vzz_1e21_V_per_m2": 2.55, "asymmetry": 0, "Vzz_axis": "along c"}}}, "structure": {"cell": {"a": 4.152, "c": 20.275}, "sites": [["Sc", "2a", 0, 0, 0], ["Sc", "4f", "1/3", "2/3", 0.16], ["Sb", "4f", "1/3", "2/3", 0.5824], ["Te", "2b", 0, 0, 0.25]], "relaxed_in": "r²SCAN+rVV10", "starting_structure": "a guess, made by putting other elements into another crystal's structure, and relaxing or resizing it with learned potentials"}, "ground_state": {"method": "r²SCAN+rVV10", "program": "our DFT code", "energy_above_hull_meV_per_atom": 0, "magnetic_order": "none"}, "notes_on_the_results": {"notes": ["By Löwdin's projections, Sb's valence shell holds 1.59 s and 4.10 p electrons, of which the p orbital along the axis of Vzz holds 1.36 electrons, and the two across it 1.37 each on average. These counts move charge from anions to cations, so they compare only between sites with like neighbours, and to about 0.03 electron. In our tests an imbalance of under 0.2 electron followed the gradient poorly. In a few test crystals an s electron was worth about −19 mm/s of shift, and a p electron +1.", "The remaining notes are on the crystal's structure and ground state.", "An estimate puts this formula's other structure higher. It rests on a stored DFT result in VASP's r²SCAN, shifted by a fit to the scale of our DFT code's r²SCAN+rVV10. Only the shift depends on a structure that a learned potential relaxed."]}, "run_times": {"this_property": ["Our DFT code, r²SCAN+rVV10 single point with electric field gradients, 2 runs (12 atoms): 11 s (432 k-points) and 13 s (900 k-points) on 16 vCPUs (AMD EPYC).", "Our DFT code, r²SCAN+rVV10 single point (12 atoms, 432 k-points): 14 s on 16 vCPUs (AMD EPYC).", "Together these used 10 vCPU-minutes."]}}